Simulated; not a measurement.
{"formula": "K2Cr2HAsO10", "space_group": "P3_221", "property": "elastic stiffness", "method": {"name": "r²SCAN, from the stresses under small strains with the atoms relaxed, at 0 K", "program": "dft", "known_error": "In our tests of r²SCAN on semiconductors and insulators without moments, the bulk modulus was typically 6% from the measured one (167 crystals), and the shear modulus 4%, mostly too high (57)."}, "notes": ["The remaining notes are on the crystal's structure and ground state.", "In a chromate or an alkali metal's vanadate, the gap in r²SCAN can be too wide, as four were by 15 to 23% in our tests."], "caution": "Some of these results are doubtful; see the notes after them.", "values": {"bulk_modulus_GPa": null, "shear_modulus_GPa": null, "young_modulus_GPa": null, "poisson_ratio": null, "elastically_stable": null, "elastic_constants_GPa": null, "density_g_per_cm3": 2.86}, "structure": {"cell": {"a": 7.653, "c": 14.347}, "sites": [["K", "3a", 0.4463, 0, "2/3"], ["K", "3b", 0.3578, 0, "1/6"], ["Cr", "6c", 0.0122, 0.4308, 0.5933], ["H", "3a", 0.062, 0, "2/3"], ["As", "3b", 0.8698, 0, "1/6"], ["O", "6c", 0.0482, 0.9591, 0.5853], ["O", "6c", 0.0958, 0.5895, 0.1513], ["O", "6c", 0.1407, 0.6109, 0.6647], ["O", "6c", 0.149, 0.3859, 0.0169], ["O", "6c", 0.1844, 0.3663, 0.5356]], "relaxed_in": "r²SCAN", "starting_structure": "a calculated one from the Materials Project"}, "ground_state": {"method": "r²SCAN", "program": "dft", "energy_above_hull_meV_per_atom": 13, "magnetic_order": "none"}, "notes_on_the_results": {"notes": ["Two cells with opposite strains lie on average 0.07 meV per atom lower than they would if their stress were linear in the strain, so the stresses give no reliable elastic constants. That happens where the structure is a shallow saddle at 0 K, so that a small strain of either sign tips its atoms off their places.", "A linear fit to the stresses all the same gives, in GPa, C₁₁ = 45.7, C₁₂ = 16.9, C₁₃ = 8.1, C₃₃ = 81.4, C₄₄ = 5.2, C₁₄ = −0.3 (atoms relaxed under strains of about 1%, x along a and y in the plane of a and b). Hill's mean of those gives a bulk modulus of 26.1 GPa and a shear modulus of 11.7 GPa. These numbers may be far off, and don't count as results.", "The remaining notes are on the crystal's structure and ground state.", "Another structure of this formula, a measured one (COD 2014585) in space group P3_1, lies 5 meV per atom below the crystal."]}, "run_times": {"this_property": ["r²SCAN relaxation in a fixed cell for the elastic constants, 5 runs (48 atoms, 36 k-points): from 24 s (2 steps) to 3.4 min (13 steps) on 16 vCPUs (AMD EPYC), summing to 11 min."]}}